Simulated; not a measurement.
{"material": "amorphous Hf₅₁Al₃₃Zr₁₆ oxide", "family": "amorphous high-κ oxides", "design": {"base": "Hf", "second": "Al", "second_percent": 33, "third": "Zr", "third_percent": 16, "fourth": null, "fourth_percent": 0, "nitrogen": 0}, "nominal_atomic_percent": {"Al": 11.64, "Hf": 17.99, "O": 64.73, "Zr": 5.64}, "method": "One cell of this glass, which learned potentials quenched from the melt and DFT then relaxed. One cell's values scatter about the glass's. Springs kept the hot anions from pairing. So fast a quench leaves more disorder than a real glass has, and the composition may really crystallise or unmix. VASP then calculated the cells in r²SCAN+rVV10 at one k-point, without spin. A cell counts as relaxed if no force is over 0.15 eV/Å. A learned potential proposes how the ions follow a strain or a field, and directions in which it slides are pinned. That can leave one cell's modulus a fifth too high. The moduli are Voigt's averages, an upper bound. Neighbours are counted within 1.32 times the cation's usual distance to its three nearest anions, and their means are over the cations. The mean bond length averages each kind of bond's median. The formation energy is from the elements' crystals and molecules, whose runs had their own cutoff and k-meshes, with no correction. The electrons' responses are plain r²SCAN's. The spectrum is of independent electrons on a finer mesh, with the empty bands raised by HSE06's shift. Tauc's line is fitted where α is 30,000 to 200,000 per cm, and no gap is given where it ends well below the cells' lowest transitions. The index is at 633 nm, from ε∞ in a finite field, with that spectrum's dispersion.", "check_against_measurements": {"summary": "Against measurements on dense films and bulk glasses of oxides and oxynitrides, this method's mean error, and its root-mean-square error in a change, were: density 1% low and 5% (45 cases); Young's modulus 18% low and 21% (29 cases); index 1% high and 3% (34 cases); dielectric constant κ 3% low and 37% (76 cases); Tauc gap 13% low and 23% (31 cases, and 1 with no value). Over amorphous materials of all sorts, they were 1% high and 2% for 50 bond lengths, and 1% high and 13% for 53 coordination numbers. No formation energy or thermal conductivity was compared.", "properties": {"density": {"bar": "met", "least_change_taken_as_resolved": "12%"}, "Young's modulus": {"bar": "missed, with an error in a change of 21% (23% among films), against a bar of 11% and 64% for predicting no change", "least_change_taken_as_resolved": "26%"}, "refractive index": {"bar": "missed, with an error in a change of 4.1% among films, against a bar of 3.5% and 19% for predicting no change", "least_change_taken_as_resolved": "7%"}, "dielectric constant κ": {"bar": "missed, with an error in a change of 37% (45% among films), against a bar of 15% and 90% for predicting no change", "least_change_taken_as_resolved": "57%"}, "Tauc gap": {"bar": "missed, with an error in a change of 23%, against a bar of 9% and 39% for predicting no change", "least_change_taken_as_resolved": "26%"}, "mean bond length": {"bar": "missed, with an error in a change of 2.7% among films, against a bar of 2% and 22% for predicting no change", "least_change_taken_as_resolved": "4%"}, "mean coordination number": {"bar": "missed, with an error in a change of 13% (15% among films), against a bar of 10% and 69% for predicting no change", "least_change_taken_as_resolved": "17%"}}}, "atoms_in_the_cell": {"Al": 10, "Hf": 18, "O": 63, "Zr": 6}, "density_g_per_cm3": 7.039, "youngs_modulus_gpa": 144.263, "mean_coordination": 5.706, "mean_bond_length_angstrom": 2.029, "formation_energy_ev_per_atom": -3.568, "bulk_modulus_gpa": 140.477, "shear_modulus_gpa": 54.281, "failures": [], "structure_from_the_learned_potential": {"cubic_cell_side_angstrom": 10.611, "positions_angstrom": {"Al": [[0.125, 2.995, 9.227], [3.73, 4.298, 4.138], [6.38, 4.597, 6.348], [7.982, 8.893, 3.454], [0.982, 5.858, 4.615], [3.871, 9.453, 0.548], [5.692, 0.705, 9.561], [4.081, 3.939, 7.291], [6.833, 7.606, 5.927], [10.238, 0.452, 8.254]], "Hf": [[7.714, 2.642, 1.274], [6.595, 8.103, 0.282], [7.416, 2.894, 8.614], [1.441, 8.228, 6.831], [0.471, 0.618, 1.051], [4.159, 9.762, 5.975], [5.831, 0.069, 3.132], [9.254, 5.756, 0.097], [8.236, 5.738, 3.372], [7.483, 0.274, 6.407], [1.61, 8.463, 9.973], [8.662, 8.166, 8.462], [8.36, 2.717, 4.529], [2.582, 1.207, 8.726], [3.526, 2.982, 0.715], [5.227, 5.531, 1.187], [3.616, 7.63, 3.014], [1.793, 5.273, 9.574]], "O": [[8.058, 4.075, 10.323], [2.144, 3.13, 9.651], [3.665, 8.178, 9.74], [5.702, 3.733, 7.875], [10.397, 8.932, 5.956], [4.683, 8.813, 4.107], [4.883, 7.731, 1.471], [5.515, 9.853, 10.483], [6.719, 8.203, 8.795], [5.871, 6.343, 6.674], [4.128, 0.023, 1.98], [5.673, 6.326, 10.038], [2.928, 2.676, 7.151], [4.269, 1.739, 9.873], [1.667, 7.085, 3.565], [2.498, 10.373, 10.31], [9.246, 0.933, 5.194], [0.52, 9.339, 8.449], [0.5, 1.227, 9.68], [7.034, 9.296, 2.031], [3.555, 7.989, 6.809], [2.026, 4.426, 4.73], [4.265, 5.702, 3.141], [2.48, 8.435, 1.48], [9.617, 6.318, 8.738], [8.392, 7.238, 6.709], [2.178, 9.674, 5.382], [9.297, 2.154, 8.414], [6.965, 1.682, 10.315], [7.322, 4.594, 4.814], [7.271, 10.132, 4.466], [7.356, 7.427, 4.224], [7.147, 6.139, 1.604], [0.939, 6.406, 6.264], [8.549, 7.761, 10.503], [1.684, 7.049, 8.55], [8.604, 3.836, 2.719], [0.073, 9.312, 0.564], [5.534, 3.582, 1.109], [4.663, 4.232, 5.621], [6.472, 0.999, 8.024], [6.158, 9.204, 6.434], [4.474, 0.732, 4.57], [3.255, 4.988, 0.479], [6.941, 1.752, 2.966], [0.068, 4.321, 10.409], [1.34, 1.63, 4.563], [3.67, 2.973, 2.957], [1.209, 10.355, 2.815], [0.558, 4.171, 7.866], [8.768, 10.148, 7.83], [1.996, 1.887, 1.499], [9.899, 3.562, 5.615], [7.121, 2.216, 5.965], [7.962, 4.484, 7.378], [9.705, 9.018, 3.316], [9.688, 6.427, 2.032], [0.903, 1.135, 7.211], [3.541, 5.312, 8.267], [9.835, 5.865, 4.587], [9.39, 1.525, 1.371], [0.831, 6.743, 0.279], [3.788, 0.045, 7.713]], "Zr": [[0.414, 7.973, 2.093], [1.147, 2.883, 6.123], [0.218, 10.333, 4.701], [2.826, 1.117, 3.298], [4.67, 7.044, 8.327], [9.61, 5.425, 6.786]]}}, "structure_relaxed_by_dft": {"cubic_cell_side_angstrom": 10.592, "positions_angstrom": {"Al": [[0.116, 2.991, 9.211], [3.73, 4.287, 4.123], [6.373, 4.572, 6.336], [7.971, 8.881, 3.444], [0.985, 5.847, 4.599], [3.865, 9.426, 0.55], [5.68, 0.701, 9.537], [4.068, 3.922, 7.277], [6.812, 7.599, 5.909], [10.216, 0.453, 8.23]], "Hf": [[7.695, 2.647, 1.273], [6.583, 8.094, 0.279], [7.397, 2.904, 8.618], [1.444, 8.207, 6.814], [0.475, 0.616, 1.044], [4.152, 9.75, 5.972], [5.827, 0.068, 3.136], [9.248, 5.759, 0.097], [8.224, 5.738, 3.351], [7.472, 0.292, 6.399], [1.61, 8.441, 9.954], [8.646, 8.147, 8.439], [8.337, 2.721, 4.51], [2.565, 1.197, 8.719], [3.523, 2.969, 0.715], [5.208, 5.522, 1.185], [3.619, 7.623, 3.012], [1.79, 5.259, 9.554]], "O": [[8.037, 4.076, 10.309], [2.132, 3.112, 9.639], [3.66, 8.173, 9.714], [5.683, 3.722, 7.87], [10.367, 8.921, 5.965], [4.696, 8.801, 4.102], [4.871, 7.717, 1.459], [5.501, 9.836, 10.461], [6.696, 8.183, 8.77], [5.858, 6.327, 6.655], [4.128, 0.009, 1.978], [5.651, 6.316, 10.018], [2.919, 2.657, 7.144], [4.261, 1.731, 9.856], [1.677, 7.084, 3.571], [2.48, 10.358, 10.313], [9.226, 0.945, 5.204], [0.538, 9.339, 8.432], [0.486, 1.222, 9.658], [7.019, 9.279, 2.026], [3.549, 7.97, 6.783], [2.028, 4.418, 4.719], [4.262, 5.696, 3.139], [2.479, 8.412, 1.471], [9.602, 6.306, 8.715], [8.37, 7.227, 6.684], [2.172, 9.656, 5.364], [9.276, 2.152, 8.386], [6.951, 1.664, 10.312], [7.328, 4.596, 4.813], [7.271, 10.118, 4.46], [7.341, 7.417, 4.212], [7.138, 6.137, 1.59], [0.937, 6.387, 6.252], [8.539, 7.757, 10.477], [1.685, 7.033, 8.528], [8.592, 3.834, 2.716], [0.075, 9.289, 0.567], [5.526, 3.571, 1.112], [4.66, 4.211, 5.607], [6.469, 1.008, 8.012], [6.148, 9.197, 6.424], [4.47, 0.729, 4.57], [3.253, 4.977, 0.481], [6.935, 1.756, 2.969], [0.06, 4.311, 10.395], [1.332, 1.624, 4.552], [3.668, 2.964, 2.949], [1.206, 10.326, 2.809], [0.558, 4.161, 7.854], [8.748, 10.132, 7.833], [1.995, 1.876, 1.5], [9.883, 3.564, 5.605], [7.083, 2.225, 5.938], [7.944, 4.478, 7.375], [9.693, 9.001, 3.324], [9.675, 6.428, 2.029], [0.901, 1.12, 7.187], [3.525, 5.292, 8.25], [9.823, 5.858, 4.568], [9.375, 1.524, 1.368], [0.833, 6.721, 0.277], [3.788, 0.037, 7.714]], "Zr": [[0.423, 7.97, 2.096], [1.141, 2.879, 6.108], [0.215, 10.317, 4.703], [2.819, 1.102, 3.294], [4.67, 7.026, 8.309], [9.586, 5.417, 6.756]]}}, "run_times": ["melt and quench on the learned potential PET-MAD-S 1.6 (102 atoms): 8,041 s on 4 vCPUs (AMD EPYC).", "r²SCAN+rVV10 relaxation in VASP, 6 runs (97 to 102 atoms): 172 to 469 s each on 16 vCPUs (AMD EPYC).", "r²SCAN response to a field in VASP, 4 runs (99 to 102 atoms): 763 to 1,907 s each on 16 vCPUs (AMD EPYC, Intel Xeon).", "r²SCAN+rVV10 force constants in VASP, 4 runs (99 to 102 atoms): 388 to 820 s each on 16 vCPUs (AMD EPYC, Intel Xeon).", "r²SCAN+rVV10 elastic constants in VASP, 6 runs (97 to 102 atoms): 679 to 1,850 s each on 16 vCPUs (AMD EPYC, Intel Xeon).", "HSE06 levels in VASP, 4 runs (99 to 102 atoms): 176 to 252 s each on 16 vCPUs (AMD EPYC, Intel Xeon).", "r²SCAN optical spectrum in VASP, 4 runs (99 to 102 atoms): 369 to 735 s each on 16 vCPUs (AMD EPYC, Intel Xeon).", "melt and quench on the learned potential PET-MAD-S 1.6 (with VASP's single points, to correct its pressure), 5 runs (97 to 102 atoms): 3,555 to 9,560 s each on 4 vCPUs (AMD EPYC, Intel Xeon)."]}